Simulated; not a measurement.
{"material": "amorphous Al₀.₇Ti₀.₃O₁.₆₅ on GaN", "family": "amorphous insulators on GaN and silicon carbide", "design": {"channel": "GaN", "host": "Al", "guest": "Ti", "share": 0.3, "nitrogen": 0}, "what": "one periodic stack of amorphous Al₀.₇Ti₀.₃O₁.₆₅ and GaN(0001), with two interfaces", "formula": "Al32Ga120Ti14H18N120O85", "method": "Quenched from the melt with the learned potential PET-MAD, and partly relaxed in r²SCAN with the channel's inner planes held. The barriers use this stack's line-up, HSE06 edges for the channel, and dielectric-dependent PBE0 edges for the vibrating glass. The channel is two mirrored halves, whose backs are capped with hydrogen and face each other across a gap.", "check_against_measurements": {"summary": "Barriers for holes were compared with 18 photoemission values from three groups, mostly of simple oxides on GaN. A change of insulator within one group's values was 0.63 eV off, against 1.03 eV for predicting no change, but among the metal oxides alone it was hardly better than predicting no change. Barriers for electrons failed the same check (1.6 eV off, no better than no change), and oxynitrides, the interface's own dipole and the other properties are unchecked.", "properties": {"barrier for holes": {"bar": "missed, with an error in a change of 0.63 eV, where 0.5 was allowed and predicting no change gives 1.03", "least_change_taken_as_resolved": "0.65 eV"}}, "failed": {"barrier for electrons": "an error in a change of 1.63 eV, against a bar of 0.50 and 1.60 for predicting no change"}}, "known_limit": "Against 12 measured cases on GaN and SiC, ten of this method's conduction edges were within about 0.8 eV, as often high as low. MgO's was about 3 eV too low, and that of an oxide of Al and Ti 1.5 eV too high. So a change in the barrier for electrons between insulators was no better than predicting none.", "caveats": ["By our own rule, a cell is partly crystallised if its cations' strongest Bragg peak is over half a perfect crystal's. Glassy ones have 0.15 to 0.4 of it, and some lie between.", "The hybrid's gaps of these glasses can miss those of real films by about 2 eV either way. Silica's is 9.9 eV against a measured 8.9 (Afanas'ev and Stesmans, 2000), and MgO's barriers on GaN are 2.3 eV for holes and 0.1 for electrons, against a measured 1.2 and 2.8 (Supardan and colleagues, 2019)."], "why_null": "On GaN, this method put the conduction edge about 3 eV too low for MgO, and 1.5 eV too high for an oxide of Al and Ti, so it gives no barrier for electrons for insulators like those.", "against_photoemission": "This very pair wasn't compared. In the check's Al₀.₆₄Ti₀.₃₆O₁.₆₈ on GaN, the insulator's conduction edge over the channel's valence edge is 1.55 eV above one group's measured value, and the barrier for holes is 0.66 eV above one group's measured value. This design may miss by another amount.", "quench_ps": 13.8, "partly_crystallised": false, "strongest_bragg_peak_of_the_cations": 0.168, "barriers_ev": {"electrons": null, "holes": 1.653}, "r2scan_gap_at_one_k_point_ev": 2.423, "largest_force_left_ev_angstrom": 0.104, "structure_from_learned_potential": {"lattice_angstrom": [[9.567, 5.524, 0.0], [-9.567, 5.524, 0.0], [0.0, 0.0, 45.927]], "sites_fractional": [["Ga", 0.0002, 0.5046, 0.6101], ["Ga", 0.1636, 0.8401, 0.6094], ["Ga", 0.9998, 0.0036, 0.6102], ["Ga", 0.1713, 0.3378, 0.609], ["Ga", 0.3305, 0.6678, 0.6088], ["Ga", 0.3331, 0.1693, 0.6108], ["Ga", 0.5023, 0.5035, 0.6113], ["Ga", 0.6606, 0.828, 0.6129], ["Ga", 0.5007, 0.0026, 0.6102], ["Ga", 0.6693, 0.3397, 0.6122], ["Ga", 0.8348, 0.6739, 0.6098], ["Ga", 0.8406, 0.1732, 0.6112], ["N", 0.1656, 0.6734, 0.5963], ["N", 0.3356, 0.0048, 0.5966], ["N", 0.1671, 0.168, 0.5961], ["N", 0.3368, 0.504, 0.5963], ["N", 0.4996, 0.8361, 0.5966], ["N", 0.5007, 0.3356, 0.5974], ["N", 0.664, 0.6673, 0.5965], ["N", 0.8283, 0.9983, 0.5985], ["N", 0.6706, 0.1711, 0.5987], ["N", 0.8339, 0.5049, 0.5969], ["N", 0.0006, 0.84, 0.5949], ["N", 0.0046, 0.3397, 0.5961], ["Ga", 0.1663, 0.6677, 0.5541], ["Ga", 0.3336, 0.0006, 0.5543], ["Ga", 0.1668, 0.1662, 0.554], ["Ga", 0.3344, 0.5005, 0.5541], ["Ga", 0.5006, 0.8339, 0.5544], ["Ga", 0.5004, 0.3338, 0.5548], ["Ga", 0.666, 0.6669, 0.5545], ["Ga", 0.832, 0.9989, 0.5552], ["Ga", 0.6674, 0.1676, 0.5551], ["Ga", 0.8333, 0.5007, 0.5546], ["Ga", 0.0, 0.8342, 0.5535], ["Ga", 0.0007, 0.3343, 0.554], ["N", 0.0, 0.5, 0.5404], ["N", 0.1667, 0.8333, 0.5404], ["N", 0.0, 0.0, 0.5404], ["N", 0.1667, 0.3333, 0.5404], ["N", 0.3333, 0.6667, 0.5404], ["N", 0.3333, 0.1667, 0.5404], ["N", 0.5, 0.5, 0.5404], ["N", 0.6667, 0.8333, 0.5404], ["N", 0.5, 0.0, 0.5404], ["N", 0.6667, 0.3333, 0.5404], ["N", 0.8333, 0.6667, 0.5404], ["N", 0.8333, 0.1667, 0.5404], ["Ga", 0.0, 0.5, 0.4978], ["Ga", 0.1667, 0.8333, 0.4978], ["Ga", 0.0, 0.0, 0.4978], ["Ga", 0.1667, 0.3333, 0.4978], ["Ga", 0.3333, 0.6667, 0.4978], ["Ga", 0.3333, 0.1667, 0.4978], ["Ga", 0.5, 0.5, 0.4978], ["Ga", 0.6667, 0.8333, 0.4978], ["Ga", 0.5, 0.0, 0.4978], ["Ga", 0.6667, 0.3333, 0.4978], ["Ga", 0.8333, 0.6667, 0.4978], ["Ga", 0.8333, 0.1667, 0.4978], ["N", 0.1667, 0.6667, 0.4839], ["N", 0.3333, 1.0, 0.4839], ["N", 0.1667, 0.1667, 0.4839], ["N", 0.3333, 0.5, 0.4839], ["N", 0.5, 0.8333, 0.4839], ["N", 0.5, 0.3333, 0.4839], ["N", 0.6667, 0.6667, 0.4839], ["N", 0.8333, 1.0, 0.4839], ["N", 0.6667, 0.1667, 0.4839], ["N", 0.8333, 0.5, 0.4839], ["N", 0.0, 0.8333, 0.4839], ["N", 1.0, 0.3333, 0.4839], ["Ga", 0.1667, 0.6667, 0.4413], ["Ga", 0.3333, 1.0, 0.4413], ["Ga", 0.1667, 0.1667, 0.4413], ["Ga", 0.3333, 0.5, 0.4413], ["Ga", 0.5, 0.8333, 0.4413], ["Ga", 0.5, 0.3333, 0.4413], ["Ga", 0.6667, 0.6667, 0.4413], ["Ga", 0.8333, 1.0, 0.4413], ["Ga", 0.6667, 0.1667, 0.4413], ["Ga", 0.8333, 0.5, 0.4413], ["Ga", 0.0, 0.8333, 0.4413], ["Ga", 1.0, 0.3333, 0.4413], ["N", 0.0, 0.5, 0.4273], ["N", 0.1667, 0.8333, 0.4273], ["N", 0.0, 0.0, 0.4273], ["N", 0.1667, 0.3333, 0.4273], ["N", 0.3333, 0.6667, 0.4273], ["N", 0.3333, 0.1667, 0.4273], ["N", 0.5, 0.5, 0.4273], ["N", 0.6667, 0.8333, 0.4273], ["N", 0.5, 0.0, 0.4273], ["N", 0.6667, 0.3333, 0.4273], ["N", 0.8333, 0.6667, 0.4273], ["N", 0.8333, 0.1667, 0.4273], ["Ga", 0.0, 0.5, 0.3847], ["Ga", 0.1667, 0.8333, 0.3847], ["Ga", 0.0, 0.0, 0.3847], ["Ga", 0.1667, 0.3333, 0.3847], ["Ga", 0.3333, 0.6667, 0.3847], ["Ga", 0.3333, 0.1667, 0.3847], ["Ga", 0.5, 0.5, 0.3847], ["Ga", 0.6667, 0.8333, 0.3847], ["Ga", 0.5, 0.0, 0.3847], ["Ga", 0.6667, 0.3333, 0.3847], ["Ga", 0.8333, 0.6667, 0.3847], ["Ga", 0.8333, 0.1667, 0.3847], ["N", 0.1667, 0.6667, 0.3708], ["N", 0.3333, 1.0, 0.3708], ["N", 0.1667, 0.1667, 0.3708], ["N", 0.3333, 0.5, 0.3708], ["N", 0.5, 0.8333, 0.3708], ["N", 0.5, 0.3333, 0.3708], ["N", 0.6667, 0.6667, 0.3708], ["N", 0.8333, 1.0, 0.3708], ["N", 0.6667, 0.1667, 0.3708], ["N", 0.8333, 0.5, 0.3708], ["N", 0.0, 0.8333, 0.3708], ["N", 1.0, 0.3333, 0.3708], ["H", 0.3333, 1.0, 0.3486], ["H", 0.1667, 0.1667, 0.3486], ["H", 0.3333, 0.5, 0.3486], ["H", 0.5, 0.8333, 0.3486], ["H", 0.6667, 0.6667, 0.3486], ["H", 0.6667, 0.1667, 0.3486], ["H", 0.8333, 0.5, 0.3486], ["H", 0.0, 0.8333, 0.3486], ["H", 1.0, 0.3333, 0.3486], ["Ga", 0.0032, 0.503, 0.9998], ["Ga", 0.1695, 0.8318, 0.0023], ["Ga", 0.0015, 0.9967, 0.0045], ["Ga", 0.1752, 0.3325, 0.9995], ["Ga", 0.3294, 0.6613, 0.9983], ["Ga", 0.3279, 0.1614, 0.0012], ["Ga", 0.5029, 0.5011, 0.0007], ["Ga", 0.6705, 0.8332, 0.0002], ["Ga", 0.4953, 0.9994, 0.9989], ["Ga", 0.6692, 0.3277, 0.0011], ["Ga", 0.8318, 0.6626, 0.9991], ["Ga", 0.8342, 0.1605, 0.9991], ["N", 0.1687, 0.6633, 0.015], ["N", 0.3348, 0.9997, 0.0157], ["N", 0.1658, 0.1661, 0.0161], ["N", 0.3372, 0.5023, 0.0146], ["N", 0.4987, 0.8312, 0.0111], ["N", 0.5012, 0.3312, 0.0126], ["N", 0.6698, 0.6667, 0.0145], ["N", 0.8325, 0.9979, 0.0155], ["N", 0.6669, 0.1601, 0.0141], ["N", 0.8335, 0.4981, 0.0141], ["N", 0.9985, 0.8251, 0.0144], ["N", 0.0026, 0.3321, 0.0113], ["Ga", 0.1673, 0.6658, 0.0568], ["Ga", 0.3341, 0.0003, 0.0572], ["Ga", 0.1672, 0.1676, 0.0575], ["Ga", 0.3337, 0.5009, 0.0565], ["Ga", 0.4992, 0.8328, 0.0553], ["Ga", 0.5002, 0.3332, 0.0561], ["Ga", 0.6676, 0.6669, 0.0566], ["Ga", 0.8326, 0.0, 0.0572], ["Ga", 0.6666, 0.1652, 0.0564], ["Ga", 0.8338, 0.5003, 0.0565], ["Ga", 0.9994, 0.8311, 0.0569], ["Ga", 0.0006, 0.333, 0.0554], ["N", 0.0, 0.5, 0.0705], ["N", 0.1667, 0.8333, 0.0705], ["N", 0.0, 0.0, 0.0705], ["N", 0.1667, 0.3333, 0.0705], ["N", 0.3333, 0.6667, 0.0705], ["N", 0.3333, 0.1667, 0.0705], ["N", 0.5, 0.5, 0.0705], ["N", 0.6667, 0.8333, 0.0705], ["N", 0.5, 0.0, 0.0705], ["N", 0.6667, 0.3333, 0.0705], ["N", 0.8333, 0.6667, 0.0705], ["N", 0.8333, 0.1667, 0.0705], ["Ga", 0.0, 0.5, 0.1131], ["Ga", 0.1667, 0.8333, 0.1131], ["Ga", 0.0, 0.0, 0.1131], ["Ga", 0.1667, 0.3333, 0.1131], ["Ga", 0.3333, 0.6667, 0.1131], ["Ga", 0.3333, 0.1667, 0.1131], ["Ga", 0.5, 0.5, 0.1131], ["Ga", 0.6667, 0.8333, 0.1131], ["Ga", 0.5, 0.0, 0.1131], ["Ga", 0.6667, 0.3333, 0.1131], ["Ga", 0.8333, 0.6667, 0.1131], ["Ga", 0.8333, 0.1667, 0.1131], ["N", 0.1667, 0.6667, 0.127], ["N", 0.3333, 1.0, 0.127], ["N", 0.1667, 0.1667, 0.127], ["N", 0.3333, 0.5, 0.127], ["N", 0.5, 0.8333, 0.127], ["N", 0.5, 0.3333, 0.127], ["N", 0.6667, 0.6667, 0.127], ["N", 0.8333, 1.0, 0.127], ["N", 0.6667, 0.1667, 0.127], ["N", 0.8333, 0.5, 0.127], ["N", 0.0, 0.8333, 0.127], ["N", 1.0, 0.3333, 0.127], ["Ga", 0.1667, 0.6667, 0.1696], ["Ga", 0.3333, 1.0, 0.1696], ["Ga", 0.1667, 0.1667, 0.1696], ["Ga", 0.3333, 0.5, 0.1696], ["Ga", 0.5, 0.8333, 0.1696], ["Ga", 0.5, 0.3333, 0.1696], ["Ga", 0.6667, 0.6667, 0.1696], ["Ga", 0.8333, 1.0, 0.1696], ["Ga", 0.6667, 0.1667, 0.1696], ["Ga", 0.8333, 0.5, 0.1696], ["Ga", 0.0, 0.8333, 0.1696], ["Ga", 1.0, 0.3333, 0.1696], ["N", 0.0, 0.5, 0.1836], ["N", 0.1667, 0.8333, 0.1836], ["N", 0.0, 0.0, 0.1836], ["N", 0.1667, 0.3333, 0.1836], ["N", 0.3333, 0.6667, 0.1836], ["N", 0.3333, 0.1667, 0.1836], ["N", 0.5, 0.5, 0.1836], ["N", 0.6667, 0.8333, 0.1836], ["N", 0.5, 0.0, 0.1836], ["N", 0.6667, 0.3333, 0.1836], ["N", 0.8333, 0.6667, 0.1836], ["N", 0.8333, 0.1667, 0.1836], ["Ga", 0.0, 0.5, 0.2262], ["Ga", 0.1667, 0.8333, 0.2262], ["Ga", 0.0, 0.0, 0.2262], ["Ga", 0.1667, 0.3333, 0.2262], ["Ga", 0.3333, 0.6667, 0.2262], ["Ga", 0.3333, 0.1667, 0.2262], ["Ga", 0.5, 0.5, 0.2262], ["Ga", 0.6667, 0.8333, 0.2262], ["Ga", 0.5, 0.0, 0.2262], ["Ga", 0.6667, 0.3333, 0.2262], ["Ga", 0.8333, 0.6667, 0.2262], ["Ga", 0.8333, 0.1667, 0.2262], ["N", 0.1667, 0.6667, 0.2401], ["N", 0.3333, 1.0, 0.2401], ["N", 0.1667, 0.1667, 0.2401], ["N", 0.3333, 0.5, 0.2401], ["N", 0.5, 0.8333, 0.2401], ["N", 0.5, 0.3333, 0.2401], ["N", 0.6667, 0.6667, 0.2401], ["N", 0.8333, 1.0, 0.2401], ["N", 0.6667, 0.1667, 0.2401], ["N", 0.8333, 0.5, 0.2401], ["N", 0.0, 0.8333, 0.2401], ["N", 1.0, 0.3333, 0.2401], ["H", 0.3333, 1.0, 0.2623], ["H", 0.1667, 0.1667, 0.2623], ["H", 0.3333, 0.5, 0.2623], ["H", 0.5, 0.8333, 0.2623], ["H", 0.6667, 0.6667, 0.2623], ["H", 0.6667, 0.1667, 0.2623], ["H", 0.8333, 0.5, 0.2623], ["H", 0.0, 0.8333, 0.2623], ["H", 1.0, 0.3333, 0.2623], ["O", 0.0604, 0.993, 0.7948], ["O", 0.4619, 0.2941, 0.8099], ["Al", 0.4766, 0.29, 0.8465], ["Al", 0.2894, 0.3882, 0.8766], ["O", 0.3141, 0.6626, 0.6488], ["O", 0.0191, 0.0319, 0.652], ["Al", 0.1387, 0.8884, 0.7901], ["O", 0.073, 0.1405, 0.9208], ["O", 0.2682, 0.1861, 0.7471], ["O", 0.8926, 0.4144, 0.8599], ["O", 0.3287, 0.1217, 0.9141], ["O", 0.4868, 0.3055, 0.6989], ["Al", 0.9792, 0.3062, 0.7708], ["Al", 0.4422, 0.7927, 0.7939], ["O", 0.3154, 0.2507, 0.8636], ["O", 0.807, 0.2198, 0.7602], ["O", 0.2905, 0.1209, 0.9631], ["O", 0.6412, 0.8505, 0.8667], ["Ti", 0.5145, 0.5807, 0.7448], ["O", 0.0355, 0.4687, 0.7523], ["Al", 0.6721, 0.9819, 0.8419], ["Ti", 0.1549, 0.6047, 0.675], ["O", 0.5032, 0.9062, 0.8254], ["O", 0.2785, 0.811, 0.6835], ["Al", 0.3612, 0.5117, 0.942], ["O", 0.0936, 0.594, 0.907], ["Al", 0.4531, 0.036, 0.8216], ["O", 0.7856, 0.3895, 0.7119], ["O", 0.0349, 0.7092, 0.8006], ["O", 0.934, 0.6913, 0.8815], ["Ti", 0.6797, 0.4195, 0.6873], ["O", 0.6753, 0.6128, 0.8964], ["Al", 0.771, 0.5358, 0.8831], ["Al", 0.8543, 0.7509, 0.7225], ["O", 0.2113, 0.833, 0.9642], ["O", 0.5043, 0.4956, 0.6525], ["O", 0.175, 0.4904, 0.6994], ["O", 0.8542, 0.8672, 0.9132], ["O", 0.0224, 0.8386, 0.702], ["Al", 0.2502, 0.2184, 0.935], ["O", 0.5662, 0.4723, 0.762], ["O", 0.3241, 0.0259, 0.7052], ["Al", 0.7357, 0.2809, 0.8824], ["O", 0.6482, 0.3768, 0.8627], ["O", 0.7906, 0.4337, 0.9096], ["O", 0.9083, 0.2026, 0.6489], ["O", 0.6117, 0.1684, 0.8021], ["Al", 0.8575, 0.6219, 0.7877], ["Ti", 0.6265, 0.1138, 0.7617], ["O", 0.8804, 0.6355, 0.7488], ["O", 0.7929, 0.6178, 0.9575], ["O", 0.6812, 0.7323, 0.73], ["O", 0.2904, 0.6202, 0.9575], ["O", 0.1522, 0.8896, 0.6482], ["O", 0.7192, 0.321, 0.9623], ["O", 0.0595, 0.6359, 0.709], ["O", 0.9901, 0.9817, 0.9656], ["O", 0.3014, 0.4812, 0.7481], ["Al", 0.2891, 0.0866, 0.8777], ["O", 0.4976, 0.0375, 0.9584], ["O", 0.952, 0.3289, 0.8079], ["O", 0.6869, 0.3624, 0.6516], ["O", 0.5198, 0.5432, 0.9611], ["Ti", 0.1852, 0.8307, 0.7185], ["O", 0.2902, 0.7463, 0.7371], ["O", 0.3471, 0.1701, 0.6521], ["O", 0.7634, 0.4404, 0.7967], ["O", 0.6516, 0.9941, 0.7322], ["Ti", 0.6174, 0.6883, 0.685], ["Ti", 0.8039, 0.3155, 0.8237], ["Ti", 0.5582, 0.6782, 0.8814], ["O", 0.466, 0.9767, 0.6507], ["O", 0.473, 0.5316, 0.7046], ["Al", 0.0729, 0.5023, 0.8737], ["O", 0.7704, 0.9848, 0.811], ["Ti", 0.8756, 0.9038, 0.8132], ["O", 0.2436, 0.3448, 0.9627], ["O", 0.7927, 0.7253, 0.8008], ["O", 0.8088, 0.1205, 0.9587], ["O", 0.2739, 0.9128, 0.8128], ["O", 0.0186, 0.521, 0.6497], ["O", 0.2051, 0.326, 0.6485], ["O", 0.0059, 0.5502, 0.9605], ["O", 0.744, 0.6064, 0.6948], ["O", 0.2756, 0.6618, 0.8006], ["O", 0.4338, 0.5384, 0.8604], ["Al", 0.1831, 0.7188, 0.8196], ["O", 0.4285, 0.1072, 0.854], ["Al", 0.8357, 0.4853, 0.9456], ["Ti", 0.035, 0.1923, 0.67], ["O", 0.5031, 0.7809, 0.7006], ["Al", 0.9247, 0.5153, 0.7317], ["Al", 0.0892, 0.0569, 0.7581], ["O", 0.7062, 0.8297, 0.9604], ["Al", 0.1288, 0.7588, 0.8872], ["O", 0.0685, 0.2192, 0.7592], ["Al", 0.2179, 0.309, 0.7358], ["Al", 0.4836, 0.8349, 0.7371], ["Al", 0.581, 0.3429, 0.7826], ["Al", 0.6726, 0.153, 0.945], ["O", 0.5005, 0.6694, 0.9192], ["O", 0.9346, 0.1424, 0.705], ["O", 0.1622, 0.9166, 0.7528], ["O", 0.2141, 0.2656, 0.6987], ["Al", 0.1789, 0.6824, 0.9408], ["O", 0.7233, 0.1605, 0.8509], ["O", 0.8455, 0.7367, 0.6462], ["Ti", 0.9122, 0.0238, 0.9378], ["O", 0.5927, 0.7907, 0.6512], ["O", 0.3301, 0.3857, 0.9139], ["Ti", 0.8079, 0.9775, 0.7191], ["Ti", 0.3637, 0.3392, 0.6721], ["Al", 0.4489, 0.8159, 0.6667], ["Al", 0.9494, 0.8599, 0.8825], ["O", 0.4715, 0.9354, 0.7697], ["O", 0.679, 0.154, 0.9083], ["Al", 0.3213, 0.9925, 0.9411], ["O", 0.5043, 0.7284, 0.7653], ["O", 0.5374, 0.2156, 0.7516], ["Al", 0.9858, 0.8634, 0.6654], ["O", 0.8055, 0.8681, 0.6891], ["O", 0.9083, 0.9108, 0.8504], ["O", 0.1521, 0.6742, 0.8557], ["O", 0.1433, 0.3989, 0.8711], ["O", 0.1341, 0.9259, 0.8772], ["Al", 0.2048, 0.5613, 0.7354], ["Ti", 0.6739, 0.6849, 0.9381], ["Al", 0.4001, 0.1791, 0.7266], ["O", 0.2617, 0.8429, 0.9148], ["O", 0.9231, 0.9359, 0.7425], ["Al", 0.3214, 0.9936, 0.6663]]}, "structure_after_r2scan": {"lattice_angstrom": [[9.567, 5.524, 0.0], [-9.567, 5.524, 0.0], [0.0, 0.0, 45.927]], "sites_fractional": [["Ga", 0.0008, 0.5052, 0.6101], ["Ga", 0.1643, 0.8409, 0.6096], ["Ga", 0.0006, 0.0039, 0.6104], ["Ga", 0.1727, 0.3382, 0.6093], ["Ga", 0.3306, 0.6678, 0.6089], ["Ga", 0.3343, 0.17, 0.6114], ["Ga", 0.5035, 0.5042, 0.6112], ["Ga", 0.6608, 0.8284, 0.6127], ["Ga", 0.5012, 0.0026, 0.6106], ["Ga", 0.6698, 0.3396, 0.6121], ["Ga", 0.8355, 0.6738, 0.6098], ["Ga", 0.842, 0.1742, 0.6113], ["N", 0.1663, 0.6741, 0.5964], ["N", 0.3365, 0.0055, 0.5968], ["N", 0.1679, 0.1683, 0.5964], ["N", 0.3377, 0.5045, 0.5964], ["N", 0.4997, 0.8362, 0.5966], ["N", 0.5013, 0.336, 0.5975], ["N", 0.6652, 0.6683, 0.5965], ["N", 0.8295, 0.9991, 0.5986], ["N", 0.6713, 0.1709, 0.5988], ["N", 0.8342, 0.5047, 0.5969], ["N", 0.0015, 0.8408, 0.595], ["N", 0.0064, 0.3408, 0.5962], ["Ga", 0.1664, 0.6678, 0.5541], ["Ga", 0.3337, 0.0009, 0.5544], ["Ga", 0.167, 0.1663, 0.5542], ["Ga", 0.3344, 0.5005, 0.5541], ["Ga", 0.5006, 0.834, 0.5544], ["Ga", 0.5002, 0.3337, 0.5549], ["Ga", 0.6662, 0.6669, 0.5545], ["Ga", 0.8323, 0.9991, 0.5552], ["Ga", 0.6675, 0.1675, 0.5552], ["Ga", 0.8333, 0.5007, 0.5546], ["Ga", 0.0002, 0.8343, 0.5536], ["Ga", 0.001, 0.3345, 0.5541], ["N", 0.0, 0.5, 0.5404], ["N", 0.1667, 0.8333, 0.5404], ["N", 0.0, 0.0, 0.5404], ["N", 0.1667, 0.3333, 0.5404], ["N", 0.3333, 0.6667, 0.5404], ["N", 0.3333, 0.1667, 0.5404], ["N", 0.5, 0.5, 0.5404], ["N", 0.6667, 0.8333, 0.5404], ["N", 0.5, 0.0, 0.5404], ["N", 0.6667, 0.3333, 0.5404], ["N", 0.8333, 0.6667, 0.5404], ["N", 0.8333, 0.1667, 0.5404], ["Ga", 0.0, 0.5, 0.4978], ["Ga", 0.1667, 0.8333, 0.4978], ["Ga", 0.0, 0.0, 0.4978], ["Ga", 0.1667, 0.3333, 0.4978], ["Ga", 0.3333, 0.6667, 0.4978], ["Ga", 0.3333, 0.1667, 0.4978], ["Ga", 0.5, 0.5, 0.4978], ["Ga", 0.6667, 0.8333, 0.4978], ["Ga", 0.5, 0.0, 0.4978], ["Ga", 0.6667, 0.3333, 0.4978], ["Ga", 0.8333, 0.6667, 0.4978], ["Ga", 0.8333, 0.1667, 0.4978], ["N", 0.1667, 0.6667, 0.4839], ["N", 0.3333, 1.0, 0.4839], ["N", 0.1667, 0.1667, 0.4839], ["N", 0.3333, 0.5, 0.4839], ["N", 0.5, 0.8333, 0.4839], ["N", 0.5, 0.3333, 0.4839], ["N", 0.6667, 0.6667, 0.4839], ["N", 0.8333, 1.0, 0.4839], ["N", 0.6667, 0.1667, 0.4839], ["N", 0.8333, 0.5, 0.4839], ["N", 0.0, 0.8333, 0.4839], ["N", 1.0, 0.3333, 0.4839], ["Ga", 0.1667, 0.6667, 0.4413], ["Ga", 0.3333, 1.0, 0.4413], ["Ga", 0.1667, 0.1667, 0.4413], ["Ga", 0.3333, 0.5, 0.4413], ["Ga", 0.5, 0.8333, 0.4413], ["Ga", 0.5, 0.3333, 0.4413], ["Ga", 0.6667, 0.6667, 0.4413], ["Ga", 0.8333, 1.0, 0.4413], ["Ga", 0.6667, 0.1667, 0.4413], ["Ga", 0.8333, 0.5, 0.4413], ["Ga", 0.0, 0.8333, 0.4413], ["Ga", 1.0, 0.3333, 0.4413], ["N", 0.0, 0.5, 0.4273], ["N", 0.1667, 0.8333, 0.4273], ["N", 0.0, 0.0, 0.4273], ["N", 0.1667, 0.3333, 0.4273], ["N", 0.3333, 0.6667, 0.4273], ["N", 0.3333, 0.1667, 0.4273], ["N", 0.5, 0.5, 0.4273], ["N", 0.6667, 0.8333, 0.4273], ["N", 0.5, 0.0, 0.4273], ["N", 0.6667, 0.3333, 0.4273], ["N", 0.8333, 0.6667, 0.4273], ["N", 0.8333, 0.1667, 0.4273], ["Ga", 0.0, 0.5, 0.3847], ["Ga", 0.1667, 0.8333, 0.3847], ["Ga", 0.0, 0.0, 0.3847], ["Ga", 0.1667, 0.3333, 0.3847], ["Ga", 0.3333, 0.6667, 0.3847], ["Ga", 0.3333, 0.1667, 0.3847], ["Ga", 0.5, 0.5, 0.3847], ["Ga", 0.6667, 0.8333, 0.3847], ["Ga", 0.5, 0.0, 0.3847], ["Ga", 0.6667, 0.3333, 0.3847], ["Ga", 0.8333, 0.6667, 0.3847], ["Ga", 0.8333, 0.1667, 0.3847], ["N", 0.1667, 0.6667, 0.3708], ["N", 0.3333, 1.0, 0.3708], ["N", 0.1667, 0.1667, 0.3708], ["N", 0.3333, 0.5, 0.3708], ["N", 0.5, 0.8333, 0.3708], ["N", 0.5, 0.3333, 0.3708], ["N", 0.6667, 0.6667, 0.3708], ["N", 0.8333, 1.0, 0.3708], ["N", 0.6667, 0.1667, 0.3708], ["N", 0.8333, 0.5, 0.3708], ["N", 0.0, 0.8333, 0.3708], ["N", 1.0, 0.3333, 0.3708], ["H", 0.3333, 1.0, 0.3486], ["H", 0.1667, 0.1667, 0.3486], ["H", 0.3333, 0.5, 0.3486], ["H", 0.5, 0.8333, 0.3486], ["H", 0.6667, 0.6667, 0.3486], ["H", 0.6667, 0.1667, 0.3486], ["H", 0.8333, 0.5, 0.3486], ["H", 0.0, 0.8333, 0.3486], ["H", 1.0, 0.3333, 0.3486], ["Ga", 0.001, 0.5016, 0.9997], ["Ga", 0.1677, 0.8303, 0.0022], ["Ga", 0.9997, 0.9956, 0.0041], ["Ga", 0.1725, 0.3303, 0.9996], ["Ga", 0.3267, 0.659, 0.9982], ["Ga", 0.326, 0.1596, 0.001], ["Ga", 0.5009, 0.4995, 0.0008], ["Ga", 0.6687, 0.8317, 0.0002], ["Ga", 0.4933, 0.9977, 0.9988], ["Ga", 0.6675, 0.326, 0.0011], ["Ga", 0.8294, 0.6607, 0.999], ["Ga", 0.8321, 0.1586, 0.9989], ["N", 0.1668, 0.6618, 0.015], ["N", 0.3333, 0.9981, 0.0156], ["N", 0.1644, 0.1644, 0.016], ["N", 0.3351, 0.5003, 0.0145], ["N", 0.4967, 0.8295, 0.0111], ["N", 0.4995, 0.3297, 0.0126], ["N", 0.6682, 0.6653, 0.0144], ["N", 0.831, 0.9966, 0.0154], ["N", 0.6652, 0.1585, 0.014], ["N", 0.8316, 0.4966, 0.0141], ["N", 0.9967, 0.824, 0.0142], ["N", 0.0005, 0.3307, 0.0113], ["Ga", 0.1671, 0.6657, 0.0568], ["Ga", 0.334, 0.0001, 0.0571], ["Ga", 0.1669, 0.1673, 0.0574], ["Ga", 0.3335, 0.5006, 0.0565], ["Ga", 0.4989, 0.8327, 0.0553], ["Ga", 0.4999, 0.3329, 0.056], ["Ga", 0.6675, 0.6668, 0.0566], ["Ga", 0.8324, 1.0, 0.0571], ["Ga", 0.6664, 0.1649, 0.0563], ["Ga", 0.8335, 0.5003, 0.0564], ["Ga", 0.9992, 0.831, 0.0567], ["Ga", 0.0002, 0.3329, 0.0553], ["N", 0.0, 0.5, 0.0705], ["N", 0.1667, 0.8333, 0.0705], ["N", 0.0, 0.0, 0.0705], ["N", 0.1667, 0.3333, 0.0705], ["N", 0.3333, 0.6667, 0.0705], ["N", 0.3333, 0.1667, 0.0705], ["N", 0.5, 0.5, 0.0705], ["N", 0.6667, 0.8333, 0.0705], ["N", 0.5, 0.0, 0.0705], ["N", 0.6667, 0.3333, 0.0705], ["N", 0.8333, 0.6667, 0.0705], ["N", 0.8333, 0.1667, 0.0705], ["Ga", 0.0, 0.5, 0.1131], ["Ga", 0.1667, 0.8333, 0.1131], ["Ga", 0.0, 0.0, 0.1131], ["Ga", 0.1667, 0.3333, 0.1131], ["Ga", 0.3333, 0.6667, 0.1131], ["Ga", 0.3333, 0.1667, 0.1131], ["Ga", 0.5, 0.5, 0.1131], ["Ga", 0.6667, 0.8333, 0.1131], ["Ga", 0.5, 0.0, 0.1131], ["Ga", 0.6667, 0.3333, 0.1131], ["Ga", 0.8333, 0.6667, 0.1131], ["Ga", 0.8333, 0.1667, 0.1131], ["N", 0.1667, 0.6667, 0.127], ["N", 0.3333, 1.0, 0.127], ["N", 0.1667, 0.1667, 0.127], ["N", 0.3333, 0.5, 0.127], ["N", 0.5, 0.8333, 0.127], ["N", 0.5, 0.3333, 0.127], ["N", 0.6667, 0.6667, 0.127], ["N", 0.8333, 1.0, 0.127], ["N", 0.6667, 0.1667, 0.127], ["N", 0.8333, 0.5, 0.127], ["N", 0.0, 0.8333, 0.127], ["N", 1.0, 0.3333, 0.127], ["Ga", 0.1667, 0.6667, 0.1696], ["Ga", 0.3333, 1.0, 0.1696], ["Ga", 0.1667, 0.1667, 0.1696], ["Ga", 0.3333, 0.5, 0.1696], ["Ga", 0.5, 0.8333, 0.1696], ["Ga", 0.5, 0.3333, 0.1696], ["Ga", 0.6667, 0.6667, 0.1696], ["Ga", 0.8333, 1.0, 0.1696], ["Ga", 0.6667, 0.1667, 0.1696], ["Ga", 0.8333, 0.5, 0.1696], ["Ga", 0.0, 0.8333, 0.1696], ["Ga", 1.0, 0.3333, 0.1696], ["N", 0.0, 0.5, 0.1836], ["N", 0.1667, 0.8333, 0.1836], ["N", 0.0, 0.0, 0.1836], ["N", 0.1667, 0.3333, 0.1836], ["N", 0.3333, 0.6667, 0.1836], ["N", 0.3333, 0.1667, 0.1836], ["N", 0.5, 0.5, 0.1836], ["N", 0.6667, 0.8333, 0.1836], ["N", 0.5, 0.0, 0.1836], ["N", 0.6667, 0.3333, 0.1836], ["N", 0.8333, 0.6667, 0.1836], ["N", 0.8333, 0.1667, 0.1836], ["Ga", 0.0, 0.5, 0.2262], ["Ga", 0.1667, 0.8333, 0.2262], ["Ga", 0.0, 0.0, 0.2262], ["Ga", 0.1667, 0.3333, 0.2262], ["Ga", 0.3333, 0.6667, 0.2262], ["Ga", 0.3333, 0.1667, 0.2262], ["Ga", 0.5, 0.5, 0.2262], ["Ga", 0.6667, 0.8333, 0.2262], ["Ga", 0.5, 0.0, 0.2262], ["Ga", 0.6667, 0.3333, 0.2262], ["Ga", 0.8333, 0.6667, 0.2262], ["Ga", 0.8333, 0.1667, 0.2262], ["N", 0.1667, 0.6667, 0.2401], ["N", 0.3333, 1.0, 0.2401], ["N", 0.1667, 0.1667, 0.2401], ["N", 0.3333, 0.5, 0.2401], ["N", 0.5, 0.8333, 0.2401], ["N", 0.5, 0.3333, 0.2401], ["N", 0.6667, 0.6667, 0.2401], ["N", 0.8333, 1.0, 0.2401], ["N", 0.6667, 0.1667, 0.2401], ["N", 0.8333, 0.5, 0.2401], ["N", 0.0, 0.8333, 0.2401], ["N", 1.0, 0.3333, 0.2401], ["H", 0.3333, 1.0, 0.2623], ["H", 0.1667, 0.1667, 0.2623], ["H", 0.3333, 0.5, 0.2623], ["H", 0.5, 0.8333, 0.2623], ["H", 0.6667, 0.6667, 0.2623], ["H", 0.6667, 0.1667, 0.2623], ["H", 0.8333, 0.5, 0.2623], ["H", 0.0, 0.8333, 0.2623], ["H", 1.0, 0.3333, 0.2623], ["O", 0.0547, 0.9838, 0.7947], ["O", 0.4585, 0.2929, 0.8102], ["Al", 0.4681, 0.2832, 0.8467], ["Al", 0.2803, 0.3807, 0.8766], ["O", 0.3133, 0.6602, 0.6489], ["O", 0.0167, 0.0286, 0.6524], ["Al", 0.1336, 0.88, 0.7902], ["O", 0.0653, 0.1357, 0.9199], ["O", 0.2626, 0.1771, 0.7471], ["O", 0.8841, 0.404, 0.8592], ["O", 0.3182, 0.114, 0.9139], ["O", 0.4855, 0.3006, 0.6993], ["Al", 0.9746, 0.297, 0.7711], ["Al", 0.4368, 0.7824, 0.7941], ["O", 0.3062, 0.2431, 0.8636], ["O", 0.8009, 0.2126, 0.7616], ["O", 0.2845, 0.1171, 0.963], ["O", 0.6348, 0.8452, 0.8674], ["Ti", 0.5076, 0.5701, 0.7445], ["O", 0.0309, 0.4588, 0.7522], ["Al", 0.6669, 0.9734, 0.8418], ["Ti", 0.1527, 0.6008, 0.6749], ["O", 0.4973, 0.8966, 0.8257], ["O", 0.2764, 0.806, 0.6838], ["Al", 0.3531, 0.5054, 0.942], ["O", 0.0853, 0.5872, 0.9069], ["Al", 0.4473, 0.026, 0.8224], ["O", 0.7846, 0.3788, 0.7119], ["O", 0.0299, 0.7001, 0.8003], ["O", 0.9236, 0.6843, 0.8817], ["Ti", 0.678, 0.4092, 0.6875], ["O", 0.6648, 0.6081, 0.897], ["Al", 0.7591, 0.5304, 0.8838], ["Al", 0.8488, 0.7412, 0.7221], ["O", 0.2059, 0.8296, 0.9639], ["O", 0.5074, 0.4984, 0.6523], ["O", 0.1697, 0.4823, 0.6986], ["O", 0.8471, 0.8623, 0.9132], ["O", 0.0191, 0.8293, 0.702], ["Al", 0.2417, 0.2125, 0.935], ["O", 0.5569, 0.4588, 0.761], ["O", 0.3215, 0.0208, 0.7054], ["Al", 0.7274, 0.2762, 0.8819], ["O", 0.6375, 0.3708, 0.8637], ["O", 0.7845, 0.4299, 0.9095], ["O", 0.9114, 0.204, 0.6489], ["O", 0.6022, 0.1596, 0.8023], ["Al", 0.8525, 0.6129, 0.7874], ["Ti", 0.6205, 0.1038, 0.7621], ["O", 0.8747, 0.6259, 0.7486], ["O", 0.7865, 0.6143, 0.9575], ["O", 0.6744, 0.7181, 0.7298], ["O", 0.2837, 0.6154, 0.9576], ["O", 0.1528, 0.8889, 0.6486], ["O", 0.7139, 0.318, 0.9621], ["O", 0.0583, 0.6281, 0.7097], ["O", 0.9837, 0.9811, 0.9653], ["O", 0.2949, 0.4722, 0.7475], ["Al", 0.2797, 0.0789, 0.8775], ["O", 0.4926, 0.0346, 0.9582], ["O", 0.9501, 0.3192, 0.8083], ["O", 0.6841, 0.3555, 0.6515], ["O", 0.5124, 0.5375, 0.9611], ["Ti", 0.183, 0.8241, 0.7184], ["O", 0.2879, 0.738, 0.737], ["O", 0.3482, 0.1696, 0.6525], ["O", 0.7584, 0.4312, 0.7965], ["O", 0.6485, 0.9857, 0.7327], ["Ti", 0.6142, 0.6776, 0.6838], ["Ti", 0.7993, 0.305, 0.823], ["Ti", 0.5464, 0.6718, 0.8817], ["O", 0.4641, 0.973, 0.651], ["O", 0.4649, 0.5201, 0.7034], ["Al", 0.063, 0.4942, 0.8737], ["O", 0.762, 0.9746, 0.8105], ["Ti", 0.8686, 0.8948, 0.8126], ["O", 0.2344, 0.3394, 0.9623], ["O", 0.7871, 0.7163, 0.8002], ["O", 0.8039, 0.1181, 0.9585], ["O", 0.2685, 0.9037, 0.8131], ["O", 0.0157, 0.5217, 0.6496], ["O", 0.2082, 0.3259, 0.6487], ["O", 0.0001, 0.548, 0.9604], ["O", 0.7389, 0.5953, 0.6945], ["O", 0.2709, 0.6523, 0.8012], ["O", 0.4239, 0.5316, 0.8605], ["Al", 0.1772, 0.7096, 0.8196], ["O", 0.4203, 0.1003, 0.854], ["Al", 0.83, 0.4824, 0.9454], ["Ti", 0.0364, 0.1912, 0.67], ["O", 0.5018, 0.774, 0.7006], ["Al", 0.921, 0.5068, 0.7318], ["Al", 0.0836, 0.0455, 0.7578], ["O", 0.6989, 0.8264, 0.9604], ["Al", 0.119, 0.7513, 0.8871], ["O", 0.0606, 0.2077, 0.7589], ["Al", 0.2111, 0.2989, 0.7362], ["Al", 0.4808, 0.8258, 0.7374], ["Al", 0.5751, 0.3333, 0.7828], ["Al", 0.6675, 0.1502, 0.9447], ["O", 0.4903, 0.6642, 0.9196], ["O", 0.93, 0.131, 0.7044], ["O", 0.1573, 0.908, 0.7529], ["O", 0.2117, 0.26, 0.6989], ["Al", 0.172, 0.6781, 0.9406], ["O", 0.7147, 0.1518, 0.8505], ["O", 0.8462, 0.7312, 0.6465], ["Ti", 0.905, 0.0206, 0.9373], ["O", 0.5931, 0.7893, 0.6511], ["O", 0.3235, 0.3797, 0.9138], ["Ti", 0.8035, 0.9681, 0.7188], ["Ti", 0.3655, 0.3434, 0.6732], ["Al", 0.4481, 0.8121, 0.667], ["Al", 0.9401, 0.8533, 0.8823], ["O", 0.4674, 0.9253, 0.7701], ["O", 0.6746, 0.1511, 0.908], ["Al", 0.3148, 0.9878, 0.9409], ["O", 0.4995, 0.7182, 0.7655], ["O", 0.5312, 0.2061, 0.7519], ["Al", 0.9847, 0.8596, 0.6657], ["O", 0.8032, 0.8552, 0.6895], ["O", 0.898, 0.9008, 0.85], ["O", 0.142, 0.6652, 0.8557], ["O", 0.1331, 0.3902, 0.8717], ["O", 0.1245, 0.9183, 0.8768], ["Al", 0.1987, 0.5529, 0.7348], ["Ti", 0.6659, 0.6803, 0.9384], ["Al", 0.3966, 0.1735, 0.7267], ["O", 0.2531, 0.8368, 0.9144], ["O", 0.9169, 0.9251, 0.7423], ["Al", 0.3216, 0.9943, 0.6664]]}, "definitions": "The barrier for holes is the channel's valence edge less the insulator's, and that for electrons is the insulator's conduction edge less the channel's. By our own rule, the glass's valence edge passes over one filled level for every 20 anions, which in oxides usually puts it 0.2 to 0.7 eV under the highest, and with nitrogen can put it further. Its conduction edge passes over up to as many empty levels that are spread over fewer than ten atoms.", "run_times": ["r²SCAN and HSE06 on the channel's crystal (4 atoms): 11 s on 16 vCPUs (Intel Xeon).", "melt, quench and vibrations of the glass with PET-MAD, 6 runs (114 atoms): 2,612 to 3,048 s each on 4 vCPUs (AMD EPYC).", "r²SCAN relaxation of the glass in the DFT code, 6 runs (114 atoms): 104 to 600 s each on 16 vCPUs (AMD EPYC, Intel Xeon).", "levels of the glass in the DFT code, once with HSE06 and twice with dielectric-dependent PBE0, 6 runs (114 atoms): 201 to 953 s each on 16 vCPUs (AMD EPYC).", "melt and quench of the insulator on the channel with PET-MAD, 10 runs (299 atoms): 693 to 1,829 s each on 16 vCPUs (AMD EPYC, Intel Xeon).", "r²SCAN relaxation of the stack in the DFT code, 10 runs (389 atoms): 298 to 948 s each on 16 vCPUs (AMD EPYC, Intel Xeon)."]}